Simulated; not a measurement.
{"formula": "NaTlNiF6", "space_group": "P-31c", "property": "refractive index and optical absorption", "method": {"name": "r²SCAN+U by independent particles, moved to HSE06's gap, without excitons, local fields, phonons or spin–orbit coupling", "program": "dft", "known_error": "We have no test on magnets, and in our tests on 54 other crystals with direct gaps over 1.2 eV, it missed the refractive index measured below the gap by 3% on average."}, "notes": ["In a magnet one shift for all transitions is crude, and those within an ion's own shell, which colour many such crystals, are missing. If p, d or f levels of Tl form a band edge, spin–orbit coupling mixes them, which can brighten a weak or forbidden transition, though not one that parity forbids, and can shrink the spread between polarisations.", "The onsets share the error of HSE06's gap. In our tests on 44 magnetic insulators of 3d metals, HSE06 missed the measured gap, mostly an edge of absorption, by 0.7 eV on average, and was usually too wide.", "The remaining notes are on the crystal's structure and ground state.", "In our tests on five chlorides and bromides, the gap in r²SCAN with a U was up to 1.5 eV too narrow. We have tested no fluoride, whose gap may be several eV too narrow.", "r²SCAN+U can choose the wrong magnetic order, or give one to a crystal that really has none."], "caution": "The crystal's structure or ground state is in some doubt; see the notes after the results.", "values": {"refractive_index_at_long_wavelengths": 1.55, "electronic_permittivity": 2.41, "refractive_index_at_589_nm": 1.57, "refractive_index_at_589_nm_by_polarisation": {"across c": 1.6, "along c": 1.53}, "birefringence_at_long_wavelengths": 0.067, "birefringence_at_589_nm": 0.074, "abbe_number": 36, "onset_of_direct_absorption_at_1_per_μm_eV": 4.25, "onset_above_band_gap_eV": 0.5, "onset_of_direct_absorption_at_10_per_μm_eV": 4.91, "direct_absorption_at_589_nm_per_μm": 0, "efficiency_of_an_ideal_solar_cell_0.5_μm_thick_by_direct_absorption_percent": 0.0}, "structure": {"cell": {"a": 5.538, "c": 9.329}, "sites": [["Na", "2b", 0, 0, 0], ["Tl", "2c", "1/3", "2/3", 0.25], ["Ni", "2d", "2/3", "1/3", 0.25], ["F", "12i", 0.0237, 0.3647, 0.6342]], "relaxed_in": "r²SCAN+U (U = 2.4 eV on Ni)", "starting_structure": "a calculated one from the Alexandria database"}, "ground_state": {"method": "r²SCAN+U", "program": "dft", "energy_above_hull_meV_per_atom": 32, "magnetic_order": "ferromagnetic", "kind_of_order_is_decided_in_this_method": false}, "notes_on_the_results": {"notes": ["Every transition is moved up by 0.88 eV, which makes the least direct gap 3.87 eV, as in HSE06. The band gap in HSE06 is 3.75 eV, and without a phonon or the flip of a spin nothing is absorbed between the two.", "The transition across r²SCAN+U's least direct gap, at Γ, is weak: its Kane energy 2|p|²/m is 0.05 eV, as a mean over polarisations (0.07 across c and 0.00 along c). That is summed over the 2 transitions within about 0.03 eV of the lowest. The first transition at that point whose mean Kane energy is 1 eV or more lies 1.32 eV higher.", "Direct absorption that is under 1 per μm, but can still matter in a thick piece, begins at the least direct gap of 3.87 eV.", "Some polarisation reaches 1 per μm at 4.19 eV, and at 4.73 eV all of them do, a spread of 0.54 eV. By axis, it is first reached at 4.19 eV across c and 4.73 eV along c.", "Up to 11 eV, the mean ε₂, smoothed by 0.1 eV, has 5 peaks, of which the lowest in energy and the most prominent are 0.57 at 4.9 eV, 2.4 at 7.1 eV, 2.1 at 8.6 eV and 1.7 at 10.8 eV.", "The remaining notes are on the crystal's structure and ground state.", "The magnetic order is undecided, since the lowest states are too close to rank with confidence."]}, "run_times": {"this_property": ["HSE06 single point with band energies (18 atoms, 48 k-points, bands at 2 k-points, spin-polarised): 47 s on 16 vCPUs (AMD EPYC).", "r²SCAN+U single point with independent-particle optics (18 atoms, 196 k-points, 148 bands, k·p interpolation between the k-points, spin-polarised): 43 s on 16 vCPUs (AMD EPYC).", "r²SCAN+U single point with independent-particle optics (18 atoms, 196 k-points, 1 k-point for the optics, 39 empty bands, spin-polarised): 38 s on 16 vCPUs (Intel Xeon).", "Together these used 34 vCPU-minutes."]}}